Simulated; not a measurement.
{"formula": "Ru2Ge3", "space_group": "Pbcn", "property": "point defect", "of": {"defect": "interstitial H"}, "method": {"name": "r²SCAN supercell at one k-point, searched from several starting structures in PBEsol, corrected for its size, and set against HSE06's band edges, with the energies of the states that are stable or nearly so from a larger supercell of 160 atoms", "program": "VASP 6.6.1, with our DFT code for the band edges and the permittivity, and pydefect 0.10.1 for the correction", "known_error": "Hydrogen's levels were 0.07 eV from measured ones on average in eight semiconductors; formation energies were 0.5 eV off for Schottky and Frenkel pairs, nearly all in halides, and a like calculation of neutral oxygen vacancies was 0.8 eV off; those tests had no larger supercell."}, "notes": ["Charges from +1 to −1 were calculated, in a supercell of 80 atoms whose images lie 10.9 Å apart. There, at one mean-value k-point, away from Γ, VASP relaxed 42 defect structures with PBEsol, and then, with r²SCAN, the best at each charge that the defect held. A relaxation stops, often at its first step in the second functional, once it is predicted to gain under 4 meV more in the first or 8 meV in the second, and that gain is counted. One that runs out of steps may have up to 50 meV left. The size correction (after Kumagai and Oba) uses a static permittivity of 57 to 106 by axis, from our DFT code's perturbation theory with r²SCAN. That functional gives this crystal a direct gap of only 0.53 eV, so the permittivity is a rough one, from a coarse k-mesh that avoids the points of high symmetry.", "This method can miss carriers that trap themselves on low-spin Co in its oxides, so it may miss one on Ru here, and a shallow level may in truth be deep.", "H₂ is taken as no richer than at 1000 K and 1 bar, and all else is at 0 K.", "Only its likeliest places were calculated, so a lower one may have been missed. Only the nearest neighbours are listed, so longer bonds may be left out.", "The remaining notes are on the crystal's structure and ground state.", "In an intermetallic compound, boride, carbide or silicide of a transition metal, the gap in r²SCAN can be too wide as well as too narrow."], "caution": "Some of these results are doubtful; see the notes after them.", "values": {"host_band_gap_eV": 0.87, "stable_charges": [1, 0], "transition_levels": [{"charges": "+1/0", "above_valence_band_eV": 0.86, "below_conduction_band_eV": 0.01, "kind": "shallow donor"}], "formation_energy_with_fermi_level_at_valence_band_top_eV": {"+1": 0.99, "0": 1.86}, "formation_energy_with_fermi_level_in_mid_gap_eV": 1.43, "growth_for_these_energies": {"favours_the_defect": "most", "chemical_potentials_from_elements_at_0_K_eV": {"H": -0.71}, "in_equilibrium_with": ["H₂ gas at 1000 K and 1 bar"]}}, "structure": {"cell": {"a": 11.462, "b": 9.248, "c": 5.726}, "sites": [["Ru", "4c", 0, 0.0434, 0.25], ["Ru", "4c", 0, 0.5741, 0.25], ["Ru", "8d", 0.2462, 0.1877, 0.2414], ["Ge", "8d", 0.074, 0.2158, 0.9591], ["Ge", "8d", 0.1344, 0.3989, 0.4025], ["Ge", "8d", 0.1749, 0.0666, 0.5878]], "relaxed_in": "r²SCAN", "starting_structure": "a calculated one from the Materials Project"}, "ground_state": {"method": "r²SCAN", "program": "our DFT code", "energy_above_hull_meV_per_atom": 0, "magnetic_order": "none"}, "notes_on_the_results": {"notes": ["Aligned by the mean electrostatic potential, HSE06's valence-band top lies 0.12 eV below r²SCAN's, and its conduction-band bottom 0.21 eV above r²SCAN's, whose gap is 0.54 eV with the supercell's settings. Unless it is said below, a deep level stays put while those edges move, so its depth changes by that edge's shift.", "With r²SCAN, VASP also relaxed the states that are stable or nearly so in a larger supercell, of 160 atoms whose images lie 14.7 Å apart, and corrected them likewise. That changed their energies by 0.00 eV at +1. The results include those changes, while the structures and any other state's energy are the first cell's. Counting from the valence-band top, the first cell alone gave (+1/0) shallow, under 0.01 eV from the conduction-band bottom by a hydrogen-like model.", "The level (+1/0) is shallow: no deeper state of its electron was found by a search that began in PBEsol, and a hydrogen-like model with a calculated band mass of 2 free-electron masses binds it by under 0.01 eV.", "At a charge of +1, it has 2 Ru at 1.79 Å and 2 Ge at 2.17 Å.", "With the Fermi level at the valence-band top, the formation energy is 3.96 eV at a charge of −1. By these runs that charge is never stable, and in a larger cell the defect may not keep it."]}, "run_times": {"this_property": ["Our DFT code, r²SCAN single point (40 atoms, 16 k-points): 32 s on 4 vCPUs (AMD EPYC).", "Our DFT code, HSE06 single point with band energies (40 atoms, 16 k-points, bands at 4 k-points): 6.2 min on 32 vCPUs (AMD EPYC).", "Our DFT code, r²SCAN single point with band energies (40 atoms, 32 k-points, bands at 4 k-points): 18 s on 16 vCPUs (AMD EPYC).", "Our DFT code, r²SCAN DFPT permittivity and Born charges with their ground state (40 atoms, 16 k-points): 25 min on 16 vCPUs (AMD EPYC).", "Our DFT code, r²SCAN DFPT Γ-point phonons with their ground state (40 atoms, 16 k-points): 6.5 h on 16 vCPUs (AMD EPYC).", "pydefect, finite-size charge corrections, 43 runs: 2 to 4 s each on 4 vCPUs, summing to 1.7 min.", "Its runs, timed or not, include those on the perfect crystal, and any on an element, but not those behind its hull of competing phases."]}}